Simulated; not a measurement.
{"series": "Knocking atoms off Si(111), with one H on each top Si atom, then modified (added HCl: 6 in the cell, or 5.2 per nm²), along the normal", "what_changes": "the kicked atoms", "about": "These values are gathered from the members' own records, and the series may have further members that aren't given here. A pair of members is compared in the methods that have both. The methods disagree on it if two put it in opposite orders, each by more than any stated margin, and it's otherwise too close to tell if one is within that margin. Signs are counted likewise. A percentage is null where the mean size is within the margin. Agreement between methods doesn't show that they're right.", "quantities": [{"quantity": "the least kick that takes it off, in eV", "methods_and_checks": ["Molecular dynamics in r²SCAN in VASP, on few k-points, with each threshold found to within 3%. Where surfaces are compared, each has one site, chosen for its few bonds to the host, and beside a foreign atom if any is. It needn't be the easiest site. A group's atoms all get the same velocity, and the threshold for a recoil of just one of them could be quite different. A sample was searched again in other functionals. Three thresholds in r²SCAN were checked against electron-beam damage. A threshold's largest part is the energy to free an atom, which was checked by 24 elements' cohesive energies, without zero-point or spin–orbit terms. In r²SCAN those are a mean of 0.36 eV (6%) off, and the differences between elements 0.51 eV (25%), of which 94% have the right sign. The three thresholds meet the marks that were set beforehand, but those differences miss theirs, of 20%, so a comparison between elemental solids is rough."], "members": [{"member": "Cl from atom 45, with 1 bond to Si", "r²SCAN": 5.94}, {"member": "H from atom 49, with 1 bond to Si", "r²SCAN": 4.13}, {"member": "Si from atom 53, with 4 bonds to Cl, H and Si", "note": "SiHCl₂ leaves.", "r²SCAN": 4.5}, {"member": "SiCl₃ from atom 55, with 1 bond to Si", "note": "SiCl₃(SiH₂) leaves.", "r²SCAN": 5.79}, {"member": "SiHCl₂ from atom 53, with 1 bond to Si", "note": "Its own record lists doubts.", "r²SCAN": 4.82}]}, {"quantity": "the frozen removal energy, in eV", "methods_and_checks": ["In VASP, on few k-points. The energy to take the kicked atoms far away with every atom frozen, theirs and the slab's, as single points on the r²SCAN structure. The slab and the free atoms are each neutral, and each the lowest that a few starting spins led to. The other methods start from r²SCAN's electronic states, and only rVV10 has long-range dispersion. Nothing relaxes, so it's more than a desorption energy. It can't be measured."], "members": [{"member": "Cl from atom 45, with 1 bond to Si", "r²SCAN": 4.46, "r²SCAN+rVV10": 4.53, "PBEsol": 4.73, "RPBE": 4.21, "HSE06": 4.47}, {"member": "H from atom 49, with 1 bond to Si", "r²SCAN": 3.7, "r²SCAN+rVV10": 3.71, "PBEsol": 3.73, "RPBE": 3.55, "HSE06": 3.68}, {"member": "Si from atom 53, with 4 bonds to Cl, H and Si", "r²SCAN": 12.3, "r²SCAN+rVV10": 12.41, "PBEsol": 12.31, "RPBE": 11.4, "HSE06": 12.54}, {"member": "SiCl₃ from atom 55, with 1 bond to Si", "r²SCAN": 3.09, "r²SCAN+rVV10": 3.39, "PBEsol": 3.21, "RPBE": 2.62, "HSE06": 3.05}, {"member": "SiHCl₂ from atom 53, with 1 bond to Si", "note": "Its own record lists doubts.", "r²SCAN": 2.94, "r²SCAN+rVV10": 3.24, "PBEsol": 3.04, "RPBE": 2.43, "HSE06": 2.88}], "agreement": {"margin": 0.1, "all methods": {"on_each_member's_sign": {"agree": 5, "disagree": 0}, "on_each_pair's_order": {"agree": 10, "disagree": 0}}, "r²SCAN+rVV10 against r²SCAN": {"on_each_member's_sign": {"agree": 5, "disagree": 0}, "on_each_pair's_order": {"agree": 10, "disagree": 0}, "mean_difference": 0.158, "mean_absolute_difference_as_percent_of_the_mean_size": 3.0, "mean_absolute_difference_in_changes_between_members_as_percent_of_their_mean_size": 4.0}, "PBEsol against r²SCAN": {"on_each_member's_sign": {"agree": 5, "disagree": 0}, "on_each_pair's_order": {"agree": 10, "disagree": 0}, "mean_difference": 0.106, "mean_absolute_difference_as_percent_of_the_mean_size": 2.0, "mean_absolute_difference_in_changes_between_members_as_percent_of_their_mean_size": 3.0}, "RPBE against r²SCAN": {"on_each_member's_sign": {"agree": 5, "disagree": 0}, "on_each_pair's_order": {"agree": 10, "disagree": 0}, "mean_difference": -0.456, "mean_absolute_difference_as_percent_of_the_mean_size": 8.6, "mean_absolute_difference_in_changes_between_members_as_percent_of_their_mean_size": 8.8}, "HSE06 against r²SCAN": {"on_each_member's_sign": {"agree": 5, "disagree": 0}, "on_each_pair's_order": {"agree": 10, "disagree": 0}, "mean_difference": 0.026, "mean_absolute_difference_as_percent_of_the_mean_size": 1.4, "mean_absolute_difference_in_changes_between_members_as_percent_of_their_mean_size": 3.2}}}]}